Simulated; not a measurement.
{"formula": "Sc2Cu4Zn3", "space_group": "C2/m", "property": "relaxed structure and formation energy", "method": {"name": "r²SCAN", "program": "dft", "known_error": "On alloys and other crystals with few anions or none in our tests, it missed measured formation enthalpies by 0.05 eV per atom and volumes by 1.5% on average. Its competing phases and elements may have used any of our builds. Put on one zero, their energies agreed within 0.13 meV per atom in nine of ten, but about one magnetic run in fifty ended in another state."}, "notes": ["A learned potential took the relaxation's first steps, and DFT finished it. No distortion of lower symmetry was looked for, except any that an order of spins or orbitals brings, so the crystal may be unstable against one.", "The hull is built from a list of measured and predicted phases of these elements, in the same method. Most of those were relaxed by a learned potential and then loosely by DFT, which in a few left the potential's cell as it was.", "In our tests the cohesive energies of 22 transition metals missed by 0.4 eV per atom on average, and a compound carries its elements' errors in proportion.", "The states at the Fermi level are averaged over about 0.1 eV.", "A label such as Cu1 counts that element's sites, in the structure's order.", "The formation energy is relative to hcp Sc (ferromagnetic in r²SCAN, unlike the real metal; the moments lower that metal by about 40 meV per Sc atom), fcc Cu and hcp Zn.", "Our list of phases has no other structure of this formula, so none was compared."], "structure": {"cell": {"a": 7.469, "b": 4.356, "c": 8.034, "beta": 85.97}, "sites": [["Sc", "4i", 0.3497, 0, 0.7743], ["Cu", "4i", -0.0268, 0, 0.3542], ["Cu", "4i", 0.3233, 0, 0.0996], ["Zn", "2a", 0, 0, 0], ["Zn", "4i", 0.3058, 0, 0.4181]], "relaxed_in": "r²SCAN", "before_relaxation": {"source": "a calculated one from the Alexandria database", "space_group": "C2/m", "cell": {"a": 7.655, "b": 4.322, "c": 8.157, "beta": 93.24}, "sites": [["Sc", "4i", 0.326, 0, 0.7752], ["Cu", "4i", 0.0152, 0, 0.3536], ["Cu", "4i", 0.3369, 0, 0.099], ["Zn", "2a", 0, 0, 0], ["Zn", "4i", 0.3452, 0, 0.4196]]}}, "values": {"formation_energy_eV_per_atom": -0.239, "energy_above_hull_meV_per_atom": 52, "cohesive_energy_eV_per_atom": 3.36, "band_gap_eV": 0.0, "states_at_fermi_level_per_eV_per_atom": 0.48, "unenhanced_sommerfeld_coefficient_mJ_per_K2_per_mol_of_atoms": 1.12, "density_g_per_cm3": 6.88, "volume_Å3_per_atom": 14.48, "magnetic_order": "none", "dimensions_of_bonding": 3, "is_polar": false, "nearest_neighbours_Å": {"Cu–Cu": 2.4, "Cu–Zn": 2.55, "Sc–Cu": 2.61}, "neighbours": {"Sc": "7 Cu (1 at 2.61, 3 at 2.69 and 3 at 2.71 Å) and 7 Zn at 2.90 to 3.09 Å", "Cu1": "1 Cu at 2.40 Å, 5 Zn at 2.55 to 2.84 Å and 3 Sc (1 at 2.69 and 2 at 2.71 Å)", "Cu2": "4 Zn (1 at 2.55, 1 at 2.60 and 2 at 2.64 Å), 4 Sc (1 at 2.61, 2 at 2.69 and 1 at 2.71 Å) and 3 Cu (2 at 2.96 and 1 at 2.99 Å)", "Zn1": "8 Cu (2 at 2.60, 4 at 2.64 and 2 at 2.84 Å) and 6 Sc (2 at 3.07 and 4 at 3.09 Å)", "Zn2": "5 Cu (3 at 2.55, 1 at 2.57 and 1 at 2.67 Å), 3 Zn (2 at 2.65 and 1 at 3.27 Å) and 4 Sc (1 at 2.90, 1 at 2.91 and 2 at 2.96 Å)"}, "lowest_mixture_of_other_formulas": [{"formula": "Sc2Cu7Zn3", "space_group": "Cm", "share_of_atoms": 0.667, "formation_energy_eV_per_atom": -0.251, "structure_is_from": "our own calculations"}, {"formula": "ScZn2", "space_group": "P6/mmm", "share_of_atoms": 0.167, "formation_energy_eV_per_atom": -0.407, "structure_is_by_analogy": true}, {"formula": "ScCuZn", "space_group": "P-62m", "share_of_atoms": 0.167, "formation_energy_eV_per_atom": -0.338, "structure_is_from": "OQMD"}], "energy_above_that_mixture_meV_per_atom": 52}, "notes_on_the_results": {"notes": ["No lower state came from starting with parallel or opposed spins."]}, "run_times": {"relaxation_and_ground_state": ["The learned potential PET-MAD, first guess at the structure, which DFT may not use (9 atoms): 16 s on 4 vCPUs (Intel Xeon).", "r²SCAN single point, 2 runs (9 atoms): 10 s (256 k-points, light settings) and 13 s (81 k-points, spin-polarised) on 4 vCPUs (AMD EPYC).", "r²SCAN single point, 9 runs: from 5 s (9 atoms, 256 k-points, spin-polarised, light settings) to 19 s (18 atoms, 128 k-points, spin-polarised, light settings) on 16 vCPUs (AMD EPYC), summing to 1.8 min.", "r²SCAN relaxation, 2 runs (9 atoms, 300 k-points): 8 s (3 steps) and 31 s (11 steps) on 16 vCPUs (AMD EPYC).", "r²SCAN single point with band energies (9 atoms, 324 k-points, bands at 458 k-points): 13 s on 16 vCPUs (AMD EPYC).", "Together these used 46 vCPU-minutes."]}}